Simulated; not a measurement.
{"formula": "RbCuMgSe2", "space_group": "Cmme", "property": "band gap", "method": {"name": "HSE06, without phonons or spin–orbit coupling, but for the values that name the coupling", "program": "dft", "known_error": "In our tests on 80 compounds of Cu or Ag, HSE06 missed the measured gap by 0.35 eV on average, and was usually too narrow."}, "notes": ["Coordinates of k are in the reciprocal axes of the conventional cell."], "values": {"band_gap_eV": 3.3, "gap_type": "indirect", "valence_top_at": "Γ", "conduction_bottom_at": "zone-boundary point k = (0, 1, 0)", "least_direct_gap_eV": 3.33, "least_direct_gap_at": "zone-boundary point k = (0, 1, 0)", "band_gap_with_spin_orbit_eV": 3.29}, "structure": {"cell": {"a": 6.329, "b": 14.227, "c": 5.861}, "sites": [["Rb", "4g", 0, 0.25, 0.2308], ["Cu", "4c", 0, 0, 0], ["Mg", "4b", 0.25, 0, 0.5], ["Se", "8m", 0, 0.1109, 0.7241]], "relaxed_in": "r²SCAN+rVV10", "starting_structure": "a calculated one from the Alexandria database"}, "ground_state": {"method": "r²SCAN+rVV10", "program": "dft", "energy_above_hull_meV_per_atom": 39, "band_gap_eV": 2.4, "magnetic_order": "none"}, "notes_on_the_results": {"notes": ["The gap with spin–orbit coupling is HSE06's, less the 0.01 eV that the coupling takes from the gap in r²SCAN on this structure."]}, "run_times": {"this_property": ["HSE06 single point with band energies (10 atoms, 36 k-points, bands at 2 k-points): 30 s on 16 vCPUs (Intel Xeon).", "r²SCAN single point, 2 runs (10 atoms): 9 s (36 k-points) and 20 s (160 k-points) on 4 vCPUs (Intel Xeon).", "r²SCAN single point with band energies, 2 runs (10 atoms, 36 k-points): 11 s (bands at 8 k-points) and 35 s (bands at 63 k-points) on 4 vCPUs (Intel Xeon).", "r²SCAN+SOC single point with band energies (10 atoms, 36 k-points, with a search for the band edges over many further k-points): 19 s on 16 vCPUs (Intel Xeon).", "Together these used 18 vCPU-minutes.", "Of these, the runs added for a study of the band edges with spin–orbit coupling (methods run: r²SCAN, r²SCAN+SOC) used 10 vCPU-minutes.", "A calculation may also rest on runs that weren't added for it."]}}